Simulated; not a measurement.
{"formula": "Cs2GeF6", "space_group": "Fm-3m", "property": "infrared spectrum", "method": {"name": "r²SCAN, from the harmonic vibrations at Γ and the Born charges", "program": "our DFT code", "known_error": "In our tests of r²SCAN on 200 measured infrared and Raman lines of 41 crystals, half of the frequencies were within 1.6% and nine in ten within 7%, soft ones worst, but no intensity was compared with a measurement."}, "notes": ["By symmetry, the optical modes are A1g + Eg + 2T2g, seen in Raman spectra alone; 3T1u, seen in infrared spectra alone; and T1g + T2u, seen in neither.", "Only a few kinds of bond are examined in naming a mode's motion, so it may also stretch others.", "The lines are at their harmonic, transverse frequencies. Stability away from Γ wasn't calculated. Intensities are areas, averaged over directions and for a mole of the formula as it's written. A relative one has the largest as 100, and is null where symmetry forbids the line. Only the main shares of the kinetic energy are given.", "The remaining notes are on the crystal's structure and ground state.", "The gap of a halide in r²SCAN is typically 25 to 35% too narrow, by our tests."], "structure": {"cell": {"a": 8.977}, "sites": [["Cs", "8c", 0.25, 0.25, 0.25], ["Ge", "4a", 0, 0, 0], ["F", "24e", 0.2013, 0, 0]], "relaxed_in": "r²SCAN", "starting_structure": "a measured one from the Crystallography Open Database"}, "values": {"infrared_active_lines": 3, "strongest_line_cm-1": 587, "its_intensity_km_per_mol": 736, "total_intensity_km_per_mol": 1415, "highest_polar_longitudinal_frequency_cm-1": 618, "lines": [{"frequency_cm-1": 64, "symmetry": "T2g", "relative_intensity": null, "raman_active": true, "kinetic_energy": "Cs 100%"}, {"frequency_cm-1": 80, "symmetry": "T1g", "relative_intensity": null, "raman_active": false, "kinetic_energy": "F 100%", "motion": "turns GeF₆ groups"}, {"frequency_cm-1": 85, "symmetry": "T1u", "relative_intensity": 25, "raman_active": false, "kinetic_energy": "Cs 41%, F 36%, Ge 23%", "motion": "shifts GeF₆ groups"}, {"frequency_cm-1": 213, "symmetry": "T2u", "relative_intensity": null, "raman_active": false, "kinetic_energy": "F 100%", "motion": "bends GeF₆ groups"}, {"frequency_cm-1": 317, "symmetry": "T2g", "relative_intensity": null, "raman_active": true, "kinetic_energy": "F 100%", "motion": "bends GeF₆ groups"}, {"frequency_cm-1": 335, "symmetry": "T1u", "relative_intensity": 67, "raman_active": false, "kinetic_energy": "F 68%, Ge 32%", "motion": "bends GeF₆ groups"}, {"frequency_cm-1": 468, "symmetry": "Eg", "relative_intensity": null, "raman_active": true, "kinetic_energy": "F 100%", "motion": "stretches Ge–F antisymmetrically"}, {"frequency_cm-1": 587, "symmetry": "T1u", "relative_intensity": 100, "raman_active": false, "kinetic_energy": "F 71%, Ge 29%", "motion": "stretches Ge–F antisymmetrically"}, {"frequency_cm-1": 598, "symmetry": "A1g", "relative_intensity": null, "raman_active": true, "kinetic_energy": "F 100%", "motion": "stretches Ge–F symmetrically"}]}, "measured": ["The measured highest Raman-active phonon that isn't an LO mode is 614 cm⁻¹, by Raman scattering, on a powder (Butucelba, thesis, 1971).", "A measured frequency includes anharmonicity, which a harmonic one leaves out, and a mode that the measurement doesn't see can lie higher."], "ground_state": {"method": "r²SCAN", "program": "our DFT code", "energy_above_hull_meV_per_atom": 0, "magnetic_order": "none"}, "repeats": [{"of": "the infrared spectrum", "report": ["Where the record gives no value, any figure that this repeat has for it isn't a value either.", "The force constants were calculated again, by displacements in VASP with r²SCAN, on the first calculation's structure, with no atom relaxed again. The highest mode lies at 606 cm⁻¹. The line at 587 cm⁻¹ moves to 602. The strengths rest on Born charges from finite fields in VASP with r²SCAN. The strongest line, at 602 cm⁻¹ and of symmetry T1u, has 755 km/mol for each formula unit. All the infrared modes together have 1424, or 7.87 km/mol for each Å³. The strongest has 53% of the whole spectrum's strength."]}], "notes_on_the_results": {"notes": ["The Born charges, as means over directions and each element's atoms, are 1.31 for Cs, 3.27 for Ge and −0.98 for F. A flat surface's strongest phonon polariton, at which the permittivity is −1, lies at 607 cm⁻¹."]}, "run_times": {"this_property": ["Our DFT code, r²SCAN DFPT Γ-point phonons, permittivity and Born charges with their ground state (9 atoms, 4×4×4 k-mesh, further k-points of its own for the field's response): 33 s on 4 vCPUs (AMD EPYC)."]}}